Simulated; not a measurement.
{"property": "hyperfine couplings of a paramagnetic defect, as ESR and ENDOR would see them", "host": "wurtzite ZnO", "formula": "ZnO", "defect": "Tc on a site of Zn", "symbol": "Tc_Zn", "charge": 3, "spin_S": "1", "method": "Every coupling is calculated by DFT, and not measured, in the plane-wave PAW program VASP 6.6.1 (a patched build), with the tensors as in Szász, Hornos, Marsman and Gali (Phys. Rev. B 88, 075202). Each is under its method's name: the screened hybrid HSE06; DD-PBE0, an unscreened hybrid with a share of 1/ε∞ = 0.229 of exact exchange (with ε∞ from r²SCAN in our DFT code); the meta-GGA r²SCAN; or the GGA PBEsol. With less exact exchange a trapped carrier tends to spread further. The cell has 140 sites, on r²SCAN's lattice from our DFT code, with the Γ point alone, a cutoff of 400 eV and the PAW files O, Tc_sv_GW and Zn_GW. The starting structure and the spin came from an earlier search over sites, shapes and spins, in r²SCAN and HSE06 in our DFT code. HSE06 relaxed it at that spin, aiming at forces under 0.05 eV/Å. Each method was then made self-consistent at that one structure and spin, from HSE06's orbitals. To show the one k-point's error, which is probably smaller in the hybrids, PBEsol was also run on a 2×2×2 Monkhorst–Pack mesh. The contact term includes VASP's perturbative term for the core's polarisation at O and Tc, which VASP finds with a GGA's potential in every method. It leaves out the frozen core's polarisation at Zn. No zero-field splitting is given, since this method can't give one for spins on heavier atoms or on separate anions. The calculation is scalar-relativistic, with no spin–orbit coupling, and so has no g shift and no orbital term. It has no vibrations either. Nuclear spins, moments and abundances are from EasySpin's table, after Stone (IAEA INDC(NDS)-0658 and 0650). For Zn the quadrupole moment is from Stone's later table (INDC(NDS)-0833).", "lab_check": "For transition-metal guests' own nuclei, the method missed its check against 28 measured couplings: HSE06's median error in a coupling's size was 39%, with 8 within 30%. DD-PBE0's was 39%, r²SCAN's 51% and PBEsol's 48%. Even the 16 d³ and d⁵ ions of V to Fe, which have little orbital moment, were all too small in size in HSE06, by 30 to 57%. The 5 d⁷ and d⁸ ions of Co, Ni and Cu, whose orbital term is left out, were all too large, by 15 to 216%. For nuclei other than transition-metal guests' own, the method passed its check against 73 measured couplings of 45 centres: HSE06's median error in a coupling's size was 7%, with 65 within 30%. DD-PBE0's was 7%, r²SCAN's 10% and PBEsol's 19%. HSE06's median error in 16 measured quadrupole couplings' sizes was 8%, and 58 of 71 centres had the point group of their source's model. Signs weren't checked, and many of the measured values were read from abstracts or from others' tables. Another 8 measured centres have no finished calculation.", "known_error": "In tests in HSE06 on a few centres, the largest coupling of the atom with the most spin changed by up to 7% in a cell twice as large (5 centres, in SiC, AlN, Si₃N₄ and HfO₂), by up to 3% with a higher cutoff and finer grids (9 centres), and by under 1% when relaxed further (10). In the first two of those tests, weaker couplings changed by up to 11% and 6%. All of those were at the Γ point. For five more centres in smaller cells of InGaZnO₄, In₂O₃ and ZnO, three of them at a mean-value point, the higher cutoff and finer grids changed none by over 4%. In narrower gaps the spin reaches further, and the errors are larger: for Se⁺ in Si, in PBEsol, 512 sites on a mesh changed the nearest Si's coupling by about 20%, and a weaker one by over a factor of two. Each PAW file was tested on a few small radicals or free ions, against all-electron X2C in PySCF in the same functional, with the coupling's operator by our own code. Each isotope below has VASP's error in a for the worst test with s-like spin, and for the worst with pure p or d spin, whose a comes from polarisation alone, where there was such a test. Those errors are percentages of the all-electron HSE06 value, and a positive one lies on the side away from zero. With p or d spin, much of r²SCAN's and PBEsol's difference from HSE06 in a is this error in the core's treatment, so b and the atoms' spins compare the functionals more fairly. The field gradients weren't tested in that way. Quadrupole couplings of B, Zn, Ga, Ge and In may be somewhat off. Searching 47 defects again, with three times the random moves, found a state that was over 0.1 eV lower at 5 of their 154 stable charges (3%), all in oxides.", "definitions": "Couplings are for H = S·A·I, with the state's whole spin S, and include the sign of the isotope's magnetic moment. The isotropic part a is the contact term. The axial part b is half of the dipolar principal value of largest size, so an axial tensor has a + 2b along its axis and a − b across it. At g = 2, 28.0 MHz splits a line by 1 mT. Vzz is the electric field gradient's principal value of largest size, and η is |Vxx − Vyy|/|Vzz|. In the methods other than HSE06, b and Vzz are from the principal values whose axes lie nearest to HSE06's. An atom's spin is the net spin, in electrons, of all the space that is nearer to it than to any other atom, so a vacancy's is shared among its neighbours. The parts by angular momentum are those within its PAW sphere, which misses much of a diffuse orbital and can take in some of a neighbour's. Places are in Å from the defect's middle. They and the axes are in the Cartesian frame of the primitive cell below. A small v is a vacancy.", "notes": ["Spin lies in the d shell of Tc. Except in high-spin d⁵ and octahedral d³, the missing orbital term can change its couplings by up to a factor of three, or even their sign."], "structure_in_HSE06": {"in_words": "One Tc lies 0.31 Å from a 4-fold site of Zn, with 5 O at 1.83 to 2.11 Å. Of the host's other atoms, these have drawn apart: O–Zn from 1.98 to 3.28 Å.", "atoms_as_element_x_y_z_spin": ["Tc 0.00 0.00 0.00 1.53", "O 0.00 1.82 -0.18 0.08", "O 1.57 -0.91 -0.19 0.08", "O -1.57 -0.91 -0.19 0.08", "O 0.00 0.00 1.98 0.11", "O 0.00 0.00 -2.11 0.02"]}, "spin_on_all_atoms_by_element": {"HSE06": {"O": 0.41, "Tc": 1.53, "Zn": 0.05}, "DD-PBE0": {"O": 0.42, "Tc": 1.52, "Zn": 0.06}, "r²SCAN": {"O": 0.45, "Tc": 1.48, "Zn": 0.07}, "PBEsol": {"O": 0.52, "Tc": 1.38, "Zn": 0.1}, "PBEsol on the mesh": {"O": 0.52, "Tc": 1.38, "Zn": 0.1}}, "isotopes": {"⁹⁹Tc": {"I": "9/2", "γ/2π_MHz/T": 9.629, "Q_barn": -0.129, "natural_abundance_percent": 0.0, "tests_on_radicals": {"with pure d spin": {"all_electron_a_in_HSE06_MHz": -621, "VASP's_error_percent": {"HSE06": 1, "r²SCAN": 2, "PBEsol": 0}}}}, "¹⁷O": {"I": "5/2", "γ/2π_MHz/T": -5.774, "Q_barn": -0.0256, "natural_abundance_percent": 0.038, "tests_on_radicals": {"with s-like spin": {"all_electron_a_in_HSE06_MHz": -275, "VASP's_error_percent": {"HSE06": 3, "r²SCAN": 15, "PBEsol": 6}}, "with pure p spin": {"all_electron_a_in_HSE06_MHz": -58.8, "VASP's_error_percent": {"HSE06": 5, "r²SCAN": 69, "PBEsol": 19}}, "VASP's_error_in_b_in_HSE06_percent": 2}}, "⁶⁷Zn": {"I": "5/2", "γ/2π_MHz/T": 2.669, "Q_barn": 0.122, "natural_abundance_percent": 4.1, "tests_on_radicals": {"with s-like spin": {"all_electron_a_in_HSE06_MHz": 577, "VASP's_error_percent": {"HSE06": -2, "r²SCAN": -1, "PBEsol": 0}}, "VASP's_error_in_b_in_HSE06_percent": 3}}}, "about_the_shells": "No symmetry was imposed on the runs. The approximate point group has those of the crystal's operations that keep the nearby atoms within 0.07 Å (0.2 Å in a flexible network, if its bonds match), and the main spins and their couplings within 15%, in HSE06 or on a mesh if one was run. Spins and tensors are averaged over it, since the supercell and its k-point often have less symmetry than the defect. Where they split like nuclei by more than that, the group found is too low. A shell is the nuclei of one element that lie about as far from the defect's middle and whose principal values match within about 5% of the largest, by symmetry or by chance. Its values are their mean, and its place, neighbours and axis are those of one of them. Only the defect's own atoms, those with the most spin and the most strongly coupled are given, and none that lies nearly as close to the defect's image in the next cell. The values are for one frozen structure, whose spin can be gathered on fewer atoms than ESR finds. A real centre that hops or tunnels between like distortions shows their average, and one on another of the host's sites may differ.", "approximate_point_group": "C3v", "shells": [{"nucleus": "⁹⁹Tc", "count": 1, "role": "the defect's own and the one with the most spin in HSE06", "place_Å": "0.00 0.00 0.00", "neighbours": "5 O at 1.83 to 2.11 Å", "spin_on_each_atom": {"HSE06": 1.533, "DD-PBE0": 1.524, "r²SCAN": 1.481, "PBEsol": 1.381, "PBEsol on the mesh": 1.38}, "spin_in_its_sphere_in_HSE06": {"s": 0.007, "d": 1.478, "f": 0.001}, "isotropic_a_MHz": {"HSE06": -326, "DD-PBE0": -333, "r²SCAN": -315, "PBEsol": -217, "PBEsol on the mesh": -215}, "core's_part_of_a_in_HSE06_MHz": -79.0, "axial_b_MHz": {"HSE06": 63.8, "DD-PBE0": 63.4, "r²SCAN": 57.0, "PBEsol": 58.3, "PBEsol on the mesh": 58.4}, "principal_values_in_HSE06_MHz": [-390, -390, -199], "axis_of_b_in_HSE06": "0.00 0.00 1.00", "quadrupole_coupling_eQVzz/h_MHz": {"HSE06": 47.2, "DD-PBE0": 46.7, "r²SCAN": 41.0, "PBEsol": 41.5, "PBEsol on the mesh": 41.8}, "η_in_HSE06": 0.0}, {"nucleus": "¹⁷O", "count": 3, "place_Å": "1.57 -0.91 -0.19", "from_the_nearest_atom_with_the_most_spin_Å": 1.83, "neighbours": "1 Tc at 1.83 Å and 3 Zn at 2.13 to 2.24 Å", "spin_on_each_atom": {"HSE06": 0.084, "DD-PBE0": 0.086, "r²SCAN": 0.088, "PBEsol": 0.102, "PBEsol on the mesh": 0.102}, "spin_in_its_sphere_in_HSE06": {"s": 0.001, "p": 0.048}, "isotropic_a_MHz": {"HSE06": -3.03, "DD-PBE0": -2.9, "r²SCAN": -6.54, "PBEsol": -1.59, "PBEsol on the mesh": -1.59}, "core's_part_of_a_in_HSE06_MHz": 4.55, "axial_b_MHz": {"HSE06": -8.83, "DD-PBE0": -8.81, "r²SCAN": -8.5, "PBEsol": -8.38, "PBEsol on the mesh": -8.41}, "principal_values_in_HSE06_MHz": [-20.7, 7.61, 3.99], "axis_of_b_in_HSE06": "0.12 -0.07 0.99", "quadrupole_coupling_eQVzz/h_MHz": {"HSE06": 4.11, "DD-PBE0": 4.07, "r²SCAN": 3.96, "PBEsol": 3.55, "PBEsol on the mesh": 3.52}, "η_in_HSE06": 0.78}, {"nucleus": "¹⁷O", "count": 1, "place_Å": "0.00 0.00 1.98", "from_the_nearest_atom_with_the_most_spin_Å": 1.98, "neighbours": "1 Tc at 1.98 Å and 3 Zn at 2.09 Å", "spin_on_each_atom": {"HSE06": 0.109, "DD-PBE0": 0.11, "r²SCAN": 0.117, "PBEsol": 0.123, "PBEsol on the mesh": 0.123}, "spin_in_its_sphere_in_HSE06": {"s": 0.001, "p": 0.073}, "isotropic_a_MHz": {"HSE06": -3.36, "DD-PBE0": -3.19, "r²SCAN": -8.62, "PBEsol": -1.46, "PBEsol on the mesh": -1.49}, "core's_part_of_a_in_HSE06_MHz": 6.52, "axial_b_MHz": {"HSE06": 4.97, "DD-PBE0": 4.95, "r²SCAN": 4.61, "PBEsol": 4.8, "PBEsol on the mesh": 4.81}, "principal_values_in_HSE06_MHz": [-8.33, -8.33, 6.58], "axis_of_b_in_HSE06": "0.00 0.00 1.00", "quadrupole_coupling_eQVzz/h_MHz": {"HSE06": -2.68, "DD-PBE0": -2.62, "r²SCAN": -2.36, "PBEsol": -2.0, "PBEsol on the mesh": -1.96}, "η_in_HSE06": 0.0}, {"nucleus": "⁶⁷Zn", "count": 3, "place_Å": "1.68 -0.98 -2.42", "from_the_nearest_atom_with_the_most_spin_Å": 3.11, "neighbours": "4 O at 1.90 to 2.24 Å", "spin_on_each_atom": {"HSE06": 0.008, "DD-PBE0": 0.008, "r²SCAN": 0.01, "PBEsol": 0.013, "PBEsol on the mesh": 0.013}, "spin_in_its_sphere_in_HSE06": {"s": 0.003, "p": 0.003, "d": 0.002}, "isotropic_a_MHz": {"HSE06": 6.79, "DD-PBE0": 6.99, "r²SCAN": 8.54, "PBEsol": 10.6, "PBEsol on the mesh": 10.5}, "axial_b_MHz": {"HSE06": 0.37, "DD-PBE0": 0.38, "r²SCAN": 0.38, "PBEsol": 0.44, "PBEsol on the mesh": 0.44}, "principal_values_in_HSE06_MHz": [7.53, 6.49, 6.35], "axis_of_b_in_HSE06": "-0.37 0.22 0.90", "quadrupole_coupling_eQVzz/h_MHz": {"HSE06": 37.1, "DD-PBE0": 37.1, "r²SCAN": 36.4, "PBEsol": 36.1, "PBEsol on the mesh": 35.9}, "η_in_HSE06": 0.25}, {"nucleus": "¹⁷O", "count": 1, "place_Å": "0.00 0.00 -2.11", "from_the_nearest_atom_with_the_most_spin_Å": 2.11, "neighbours": "3 Zn at 1.97 Å and 1 Tc at 2.11 Å", "spin_on_each_atom": {"HSE06": 0.018, "DD-PBE0": 0.018, "r²SCAN": 0.022, "PBEsol": 0.022, "PBEsol on the mesh": 0.022}, "spin_in_its_sphere_in_HSE06": {"s": -0.001, "p": -0.004}, "isotropic_a_MHz": {"HSE06": 3.13, "DD-PBE0": 3.0, "r²SCAN": 0.7, "PBEsol": 1.97, "PBEsol on the mesh": 1.93}, "core's_part_of_a_in_HSE06_MHz": -0.28, "axial_b_MHz": {"HSE06": 1.22, "DD-PBE0": 1.18, "r²SCAN": 0.85, "PBEsol": 0.96, "PBEsol on the mesh": 0.97}, "principal_values_in_HSE06_MHz": [5.56, 1.91, 1.91], "axis_of_b_in_HSE06": "0.00 0.00 1.00", "quadrupole_coupling_eQVzz/h_MHz": {"HSE06": -1.07, "DD-PBE0": -1.02, "r²SCAN": -0.83, "PBEsol": -0.6, "PBEsol on the mesh": -0.58}, "η_in_HSE06": 0.0}, {"nucleus": "⁶⁷Zn", "count": 3, "place_Å": "0.00 1.88 2.89", "from_the_nearest_atom_with_the_most_spin_Å": 3.45, "neighbours": "4 O at 1.95 to 2.09 Å", "spin_on_each_atom": {"HSE06": 0.006, "DD-PBE0": 0.006, "r²SCAN": 0.008, "PBEsol": 0.011, "PBEsol on the mesh": 0.011}, "spin_in_its_sphere_in_HSE06": {"s": 0.001, "p": 0.002, "d": 0.002}, "isotropic_a_MHz": {"HSE06": 2.86, "DD-PBE0": 3.02, "r²SCAN": 4.21, "PBEsol": 5.74, "PBEsol on the mesh": 5.78}, "axial_b_MHz": {"HSE06": 0.39, "DD-PBE0": 0.4, "r²SCAN": 0.46, "PBEsol": 0.54, "PBEsol on the mesh": 0.55}, "principal_values_in_HSE06_MHz": [3.65, 2.53, 2.41], "axis_of_b_in_HSE06": "0.00 0.85 0.52", "quadrupole_coupling_eQVzz/h_MHz": {"HSE06": 13.8, "DD-PBE0": 13.8, "r²SCAN": 13.6, "PBEsol": 13.5, "PBEsol on the mesh": 13.4}, "η_in_HSE06": 0.18}, {"nucleus": "¹⁷O", "count": 6, "place_Å": "-1.62 2.80 2.31", "from_the_nearest_atom_with_the_most_spin_Å": 3.98, "neighbours": "4 Zn at 1.93 to 1.99 Å", "spin_on_each_atom": {"HSE06": 0.003, "DD-PBE0": 0.003, "r²SCAN": 0.004, "PBEsol": 0.006, "PBEsol on the mesh": 0.006}, "spin_in_its_sphere_in_HSE06": {"p": 0.003}, "isotropic_a_MHz": {"HSE06": -1.24, "DD-PBE0": -1.28, "r²SCAN": -1.69, "PBEsol": -2.12, "PBEsol on the mesh": -2.14}, "core's_part_of_a_in_HSE06_MHz": 0.21, "axial_b_MHz": {"HSE06": -0.38, "DD-PBE0": -0.39, "r²SCAN": -0.42, "PBEsol": -0.51, "PBEsol on the mesh": -0.52}, "principal_values_in_HSE06_MHz": [-1.99, -0.9, -0.82], "axis_of_b_in_HSE06": "-0.58 0.57 0.58", "quadrupole_coupling_eQVzz/h_MHz": {"HSE06": -0.34, "DD-PBE0": -0.34, "r²SCAN": -0.32, "PBEsol": -0.33, "PBEsol on the mesh": -0.33}, "η_in_HSE06": 0.87}, {"nucleus": "¹⁷O", "count": 6, "place_Å": "1.61 -2.81 -2.92", "from_the_nearest_atom_with_the_most_spin_Å": 4.36, "neighbours": "4 Zn at 1.90 to 2.00 Å", "spin_on_each_atom": {"HSE06": 0.003, "DD-PBE0": 0.003, "r²SCAN": 0.004, "PBEsol": 0.005, "PBEsol on the mesh": 0.005}, "spin_in_its_sphere_in_HSE06": {"p": 0.002}, "isotropic_a_MHz": {"HSE06": -0.8, "DD-PBE0": -0.81, "r²SCAN": -1.1, "PBEsol": -1.27, "PBEsol on the mesh": -1.18}, "core's_part_of_a_in_HSE06_MHz": 0.19, "axial_b_MHz": {"HSE06": -0.35, "DD-PBE0": -0.36, "r²SCAN": -0.4, "PBEsol": -0.48, "PBEsol on the mesh": -0.49}, "principal_values_in_HSE06_MHz": [-1.5, -0.47, -0.42], "axis_of_b_in_HSE06": "-0.16 0.78 0.61", "quadrupole_coupling_eQVzz/h_MHz": {"HSE06": -0.83, "DD-PBE0": -0.83, "r²SCAN": -0.8, "PBEsol": -0.8, "PBEsol on the mesh": -0.79}, "η_in_HSE06": 0.21}], "agreement_between_methods": {"about": "Each is against HSE06. The overlap is 1 − Σ|s − s′|/Σ(|s| + |s′|) over all atoms, and is 1 where their spins are the same. The counts and the mean are over the shells above that have a principal value of 5 MHz or more in HSE06, and the mean is of the changes' sizes, in the principal value whose axis lies nearest to that of HSE06's largest. DD-PBE0 has nearly HSE06's share of exact exchange in this host, so their agreement is little test.", "DD-PBE0": {"overlap_of_the_atoms'_spins": 1.0, "shells_with_the_same_sign_of_a": "5 of 5", "same_strongest_shell": true, "mean_change_in_the_largest_principal_value_percent": 2}, "r²SCAN": {"overlap_of_the_atoms'_spins": 0.97, "shells_with_the_same_sign_of_a": "5 of 5", "same_strongest_shell": true, "mean_change_in_the_largest_principal_value_percent": 31}, "PBEsol": {"overlap_of_the_atoms'_spins": 0.92, "shells_with_the_same_sign_of_a": "5 of 5", "same_strongest_shell": true, "mean_change_in_the_largest_principal_value_percent": 30}}, "host_crystal": {"space_group": "P6_3mc", "primitive_cell_Å": ["3.2354 0.0000 0.0000", "-1.6177 2.8020 0.0000", "0.0000 0.0000 5.2115"], "supercell_matrix": [[2, 4, -1], [1, -3, -1], [-4, -3, -1]], "nearest_image_Å": 12.4}, "run_times": ["a rough start in PBEsol or PBEsol+U, an HSE06 relaxation, and the couplings in HSE06 and then in the three other methods, and in PBEsol on a mesh, in VASP (140 atoms): 5,786 s on 32 vCPUs (Intel Xeon)."]}